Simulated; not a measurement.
{"film": "amorphous In–Zn oxide (In:Zn = 1:2)", "defect": "one added H", "method": "Plane-wave PAW DFT in VASP 6.6.1, with the potentials In_d, Ga_d_GW, Zn, O and H, at 450 eV, in a periodic amorphous cell of about 72 metal atoms, made self-consistent at the one k-point (¼, ¼, ¼). Each run begins with a rough one in PBEsol, which in a charged cell gives a BRMIX warning, as it starts from neutral atoms. Every run is a single point at a structure that r²SCAN relaxed in our DFT code, in a cell that a learned potential had quenched. A defect's structure is a minimum from a search about one site. It needn't be the lowest there, nor its charge the stable one. The cell has one defect for about 100 O, and a uniform background cancels any charge. Its O are matched to the perfect film's by the least movement, which also names any vacant site, and a distance from the defect is from the nearest of that site and its H. r²SCAN and LAK are meta-GGAs, and HSE06 is a screened hybrid. A hyperfine coupling, as ESR or ENDOR sees it, is between the cell's one unpaired electron and a nucleus, with the atoms at rest, scalar relativity and no spin–orbit coupling. It has an isotropic (Fermi contact) part and a dipolar one, and its principal values include both. The core's polarisation is included for O, and left out for the metals. The nuclear g-factors are 5.586 for ¹H, −0.758 for ¹⁷O, 1.231 for ¹¹⁵In, 1.344 for ⁶⁹Ga and 0.350 for ⁶⁷Zn, from PySCF's table. An atom's spin is that within its own sphere, so the atoms' spins add up to less than one, and H's small sphere holds only about 37% of a neutral H atom's. The spread is the share of the atoms over which the spin lies, by the participation ratio of their spins' sizes. The pattern's standard deviation is that in field of all the ESR lines together, resolved splittings included, from the couplings of all the cell's In, Ga and H, taken as those isotopes, over all directions, at a g of 2 and in a much greater field. It isn't one line's width, and where one nucleus gives most of it, ESR may see separate lines. In, Ga and Zn count as bonded to O within 2.65, 2.35 and 2.5 Å, and to H within 2.45, 2.2 and 2.25, and H to O within 1.3.", "film's_making": "The film is modelled by 7 cubic, periodic and stoichiometric cells of 156 atoms, with no surface and no hydrogen of their own. A learned potential cooled each from a melt, at 10 K/ps from 1,900 to 700 K, at no pressure. 1 more of this film's cells was dropped for beginning to crystallise. r²SCAN relaxed the cells to zero pressure, though a cube keeps a shear stress of about 1 GPa, and aged them: it put a vacancy (neutral, and +2) or a proton at each O, or a hydride beside each metal atom, relaxed, undid that and relaxed again, and kept any form that was over 0.04 eV lower with no O–O or metal–metal bond. A wider search can still find lower ones. A sputtered or ALD film isn't made so, and its structure may differ.", "known_errors": "Such a form is almost never the stable one, and many sites have none. Of about 2,100, 99% lay over the mean of the two neighbouring charges in HSE06, and a neutral H atom by 1.7 to 3.2 eV. In eight small radicals in r²SCAN, each element's largest principal values were on average within 3% of those of PySCF with all electrons. In another, whose spin lies in a p orbital of O, r²SCAN's isotropic part there was 50% too large, and HSE06's 4%. At a Zn with spin in its d shell, the core's term that is left out can exceed the isotropic coupling. In six defects' cells in r²SCAN, four k-points moved the largest isotropic coupling by at most 3%, though in three the gap closed, so a larger cell, which wasn't tried, might not hold the electron so. LAK's and HSE06's values are at r²SCAN's structure, and would differ at their own. No second code has repeated a film.", "lab_check": "Against the largest principal values at ten nuclei, of interstitial Zn in ZnSe, H in CaF₂, muonium in MgO and the radicals ZnH, GaO and InO, HSE06's median miss was 5%, with eight within 30%, which passes our bars of 15% and three quarters. r²SCAN's was 5%, and LAK's 6%. But the only Ga and In among them, in GaO and InO, were 46 and 68% too small in HSE06, 30 and 44% in r²SCAN, and 10 and 12% in LAK. We found no measured coupling of a vacancy, or in a film.", "series": "Hyperfine couplings: added H atoms in amorphous In–Zn oxide (In:Zn = 1:2)", "cell": {"name": "cell 4, site 141", "atoms_with_no_defect": "In24 Zn48 O84", "side_Å": 12.48, "film's_density_g/cm³": 6.17}, "charge": "0", "hydrogen_is": "H on metal", "about_this_form": ["This form is a minimum in r²SCAN, but not in HSE06. Relaxing it in HSE06 in our DFT code led to another structure, with a move of 1.6 Å and a formation energy about 2.4 eV lower, whose highest electron lies in the conduction band. All values here, HSE06's included, are at r²SCAN's structure."], "electrons": "one fewer than O²⁻, OH⁻, H⁻ and H₂ need, as with a neutral H atom or a hole on O", "energy_over_the_mean_of_the_two_neighbouring_charges'_forms_(at_−1,_the_one_that_was_searched_as_H⁻_on_metal)_in_HSE06_in_dft,_which_is_positive_if_this_form_is_never_the_stable_one_eV": 2.25, "spin's_spread": {"r²SCAN": 0.058, "LAK": 0.058, "HSE06": 0.044}, "atom_with_the_most_spin_in_its_sphere": {"r²SCAN": "H 156", "LAK": "H 156", "HSE06": "H 156"}, "nuclei,_which_are_any_H_and_the_atoms_with_the_most_spin_or_contact_density": [{"nucleus": "¹H of atom 156", "neighbours_(and_how_many_O_each_metal_has)": "Zn at 1.69 Å (4 O), In at 2.06 Å (5 O); nearest O at 2.23 and 2.48 Å", "spin_in_s,_p_and_d": {"r²SCAN": "0.162 0.000 0.000", "LAK": "0.159 0.000 0.000", "HSE06": "0.198 0.000 0.000"}, "isotropic_coupling_MHz": {"HSE06": 755}, "principal_values_MHz": {"HSE06": [753, 755, 757]}}, {"nucleus": "¹⁷O of atom 150", "neighbours_(and_how_many_O_each_metal_has)": "Zn at 1.96 Å (4 O), Zn at 2.00 Å (5 O), In at 2.19 Å (6 O), In at 2.31 Å (6 O); H at 2.23 Å", "from_the_defect_Å": 2.23, "in_the_perfect_film": "Zn at 1.94 Å (4 O), Zn at 1.98 Å (5 O), In at 2.22 Å (6 O), In at 2.41 Å (6 O)", "moved_from_there_Å": 0.78, "spin_in_s,_p_and_d": {"r²SCAN": "0.005 0.137 0.000", "LAK": "0.006 0.144 0.000", "HSE06": "0.006 0.154 0.000"}, "isotropic_coupling_MHz": {"HSE06": -43}, "principal_values_MHz": {"HSE06": [-14, -14, -102]}}, {"nucleus": "¹⁷O of atom 94", "neighbours_(and_how_many_O_each_metal_has)": "Zn at 1.96 Å (4 O), Zn at 2.02 Å (4 O), Zn at 2.02 Å (5 O), In at 2.16 Å (5 O)", "from_the_defect_Å": 2.48, "in_the_perfect_film": "Zn at 1.94 Å (4 O), Zn at 2.05 Å (4 O), Zn at 2.07 Å (5 O), In at 2.10 Å (5 O)", "moved_from_there_Å": 0.18, "spin_in_s,_p_and_d": {"r²SCAN": "0.003 0.122 0.000", "LAK": "0.004 0.128 0.000", "HSE06": "0.005 0.130 0.000"}, "isotropic_coupling_MHz": {"HSE06": -27.8}, "principal_values_MHz": {"HSE06": [-2.6, -2.6, -78.3]}}, {"nucleus": "⁶⁷Zn of atom 59", "neighbours": "O at 1.96, 1.96, 2.00 and 2.00 Å; H at 1.69 Å; nearest metal Zn at 2.96 Å", "from_the_defect_Å": 1.69, "in_the_perfect_film": "O at 1.94, 1.94, 1.98 and 2.02 Å; nearest metal Zn at 2.97 Å", "moved_from_there_Å": 0.12, "spin_in_s,_p_and_d": {"r²SCAN": "-0.013 -0.008 0.094", "LAK": "-0.014 -0.011 0.101", "HSE06": "-0.014 -0.007 0.085"}, "isotropic_coupling_MHz": {"HSE06": -61.4}, "principal_values_MHz": {"HSE06": [-44.7, -59.9, -79.5]}}, {"nucleus": "⁶⁷Zn of atom 71", "neighbours": "O at 2.02, 2.04, 2.07, 2.11 and 2.13 Å; nearest metal Zn at 2.81 Å", "from_the_defect_Å": 3.73, "in_the_perfect_film": "O at 2.00, 2.05, 2.07, 2.09 and 2.23 Å; nearest metal Zn at 2.84 Å", "moved_from_there_Å": 0.07, "spin_in_s,_p_and_d": {"r²SCAN": "-0.002 -0.001 0.009", "LAK": "-0.002 -0.001 0.010", "HSE06": "-0.002 0.000 0.004"}, "isotropic_coupling_MHz": {"HSE06": -7.7}, "principal_values_MHz": {"HSE06": [-6.6, -8.0, -8.6]}}, {"nucleus": "¹¹⁵In of atom 4", "neighbours": "O at 2.07, 2.12, 2.16, 2.27 and 2.30 Å; H at 2.06 Å; nearest metal Zn at 3.00 Å", "from_the_defect_Å": 2.06, "in_the_perfect_film": "O at 2.04, 2.06, 2.10, 2.20 and 2.47 Å; nearest metal Zn at 3.18 Å", "moved_from_there_Å": 0.15, "spin_in_s,_p_and_d": {"r²SCAN": "-0.005 -0.001 0.010", "LAK": "-0.005 -0.001 0.009", "HSE06": "-0.007 -0.001 0.012"}, "isotropic_coupling_MHz": {"HSE06": -184}, "principal_values_MHz": {"HSE06": [-163, -194, -195]}}, {"nucleus": "¹¹⁵In of atom 12", "neighbours": "O at 2.06, 2.08, 2.14, 2.19 and 2.20 Å; nearest metal In at 3.19 Å", "from_the_defect_Å": 2.48, "in_the_perfect_film": "O at 2.09, 2.10, 2.10, 2.20, 2.34 and 2.41 Å; nearest metal Zn at 3.12 Å", "moved_from_there_Å": 0.24, "spin_in_s,_p_and_d": {"r²SCAN": "-0.002 -0.002 0.001", "LAK": "-0.002 -0.002 0.001", "HSE06": "-0.003 -0.003 0.001"}, "isotropic_coupling_MHz": {"HSE06": -71.4}, "principal_values_MHz": {"HSE06": [-68.9, -71.5, -73.8]}}, {"nucleus": "¹¹⁵In of atom 16", "neighbours": "O at 2.14, 2.16, 2.17, 2.18, 2.24 and 2.31 Å; nearest metal Zn at 3.04 Å", "from_the_defect_Å": 4.23, "in_the_perfect_film": "O at 2.10, 2.11, 2.15, 2.16 and 2.24 Å; nearest metal Zn at 3.07 Å", "moved_from_there_Å": 0.17, "spin_in_s,_p_and_d": {"r²SCAN": "-0.002 0.000 0.001", "LAK": "-0.002 -0.001 0.001", "HSE06": "-0.002 0.000 0.001"}, "isotropic_coupling_MHz": {"HSE06": -52.9}, "principal_values_MHz": {"HSE06": [-50.2, -54.2, -54.4]}}], "ESR_pattern's_standard_deviation_mT": {"whole": {"r²SCAN": 20.3, "LAK": 19.1, "HSE06": 25.2}, "without_the_nucleus_that_adds_most": {"r²SCAN": 14.5, "LAK": 14.1, "HSE06": 16.7}}, "run_times": ["r²SCAN single point with spin, and hyperfine couplings, in VASP (157 atoms): 2,171 s on 16 vCPUs (AMD EPYC).", "LAK single point with spin, and hyperfine couplings, in VASP (157 atoms): 2,305 s on 16 vCPUs (AMD EPYC).", "HSE06 single point with spin, and hyperfine couplings, in VASP (157 atoms): 2,971 s on 32 vCPUs (AMD EPYC)."]}